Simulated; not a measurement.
{"formula": "Na2NiGaF7", "space_group": "Imma", "property": "refractive index and optical absorption", "method": {"name": "r²SCAN+U by independent particles, moved to HSE06's gap, without excitons, local fields, phonons or spin–orbit coupling", "program": "dft", "known_error": "We have no test on magnets, and in our tests on 54 other crystals with direct gaps over 1.2 eV, it missed the refractive index measured below the gap by 3% on average."}, "notes": ["In a magnet one shift for all transitions is crude, and those within an ion's own shell, which colour many such crystals, are missing.", "The onsets share the error of HSE06's gap. In our tests on 44 magnetic insulators of 3d metals, HSE06 missed the measured gap, mostly an edge of absorption, by 0.7 eV on average, and was usually too wide.", "The remaining notes are on the crystal's structure and ground state.", "In our tests on five chlorides and bromides, the gap in r²SCAN with a U was up to 1.5 eV too narrow. We have tested no fluoride, whose gap may be several eV too narrow.", "r²SCAN+U can choose the wrong magnetic order, or give one to a crystal that really has none."], "structure": {"cell": {"a": 7.131, "b": 10.194, "c": 7.409}, "sites": [["Na", "4a", 0, 0, 0], ["Na", "4c", 0.25, 0.25, 0.25], ["Ni", "4d", 0.25, 0.25, 0.75], ["Ga", "4b", 0, 0, 0.5], ["F", "4e", 0, 0.25, 0.8609], ["F", "8h", 0, 0.0881, 0.2721], ["F", "16j", 0.196, 0.115, 0.563]], "relaxed_in": "r²SCAN+U (U = 2.4 eV on Ni)", "starting_structure": "a calculated one from the Materials Project"}, "values": {"refractive_index_at_long_wavelengths": 1.43, "electronic_permittivity": 2.03, "refractive_index_at_589_nm": 1.43, "refractive_index_at_589_nm_by_polarisation": {"along a": 1.44, "along b": 1.43, "along c": 1.43}, "birefringence_at_long_wavelengths": 0.007, "birefringence_at_589_nm": 0.007, "abbe_number": 81, "onset_of_direct_absorption_at_1_per_μm_eV": 6.44, "onset_above_band_gap_eV": 0.52, "onset_of_direct_absorption_at_10_per_μm_eV": 8.25, "direct_absorption_at_589_nm_per_μm": 0, "efficiency_of_an_ideal_solar_cell_0.5_μm_thick_by_direct_absorption_percent": 0.0}, "ground_state": {"method": "r²SCAN+U", "program": "dft", "energy_above_hull_meV_per_atom": 3, "magnetic_order": "antiferromagnetic"}, "notes_on_the_results": {"notes": ["Every transition is moved up by 1.01 eV, which makes the least direct gap 5.91 eV, as in HSE06. That is also its band gap.", "The transition across r²SCAN+U's least direct gap, at Γ, is forbidden or nearly so: its Kane energy 2|p|²/m is under 0.01 eV. The first transition at that point whose mean Kane energy is 1 eV or more lies 2.09 eV higher.", "Direct absorption that is under 1 per μm, but can still matter in a thick piece, begins at the least direct gap of 5.91 eV.", "Some polarisation reaches 1 per μm at 6.27 eV, and at 6.44 eV all of them do, a spread of 0.17 eV. By axis, it is first reached at 6.44 eV along a, 6.27 eV along b and 6.44 eV along c. In between, the strongest absorption falls back to 0.93 per μm, at 6.37 eV.", "Up to 13 eV, the mean ε₂, smoothed, has peaks of 0.21 at 7.1 eV, 1.3 at 8.8 eV, 0.99 at 10.2 eV and 0.99 at 11.7 eV."]}, "run_times": {"this_property": ["HSE06 single point with band energies (22 atoms, 3×3×3 k-mesh, bands at 4 k-points, spin-polarised): 75 s on 16 vCPUs (AMD EPYC).", "r²SCAN+U single point with independent-particle optics, 2 runs (22 atoms, 144 k-points, spin-polarised): 50 s (1 k-point for the optics, 50 empty bands) and 13 min (71 empty bands) on 16 vCPUs (AMD EPYC).", "Together these used 4.1 vCPU-hours."]}}